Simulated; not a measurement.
{"formula": "Li2TiGeO5", "space_group": "P4/nmm", "property": "band gap", "method": {"name": "HSE06, without phonons or spin–orbit coupling, but for the values that name the coupling", "program": "dft"}, "values": {"band_gap_eV": 5.55, "gap_type": "indirect", "valence_top_at": "Γ", "conduction_bottom_at": "M", "least_direct_gap_eV": 5.84, "least_direct_gap_at": "Γ", "band_gap_with_spin_orbit_eV": 5.55}, "structure": {"origin_choice": 2, "cell": {"a": 6.603, "c": 4.432}, "sites": [["Li", "4d", 0, 0, 0], ["Ti", "2c", 0.25, 0.25, 0.3914], ["Ge", "2b", 0.75, 0.25, 0.5], ["O", "2c", 0.25, 0.25, 0.7756], ["O", "8i", 0.25, 0.5367, 0.2662]], "relaxed_in": "r²SCAN", "starting_structure": "a calculated one from the Materials Project"}, "ground_state": {"method": "r²SCAN", "program": "dft", "energy_above_hull_meV_per_atom": 1, "band_gap_eV": 4.11, "magnetic_order": "none"}, "notes_on_the_results": {"notes": ["Spin–orbit coupling doesn't change the gap in r²SCAN on this structure, and so is taken not to change HSE06's."], "on_the_method": {"known_error": "In our tests on 35 oxides of early transition metals to which it gave over 4 eV, HSE06's gap was always wider than the measured one, mostly an edge of absorption, by 1.0 eV on average."}}, "run_times": {"this_property": ["HSE06 single point with band energies (18 atoms, 45 k-points, bands at 7 k-points): 51 s on 16 vCPUs (Intel Xeon).", "r²SCAN+SOC single point with band energies (18 atoms, 48 k-points, with a search for the band edges over many further k-points): 9 s on 16 vCPUs (AMD EPYC).", "Together these used 16 vCPU-minutes.", "Of these, the runs added for a study of the band edges with spin–orbit coupling (methods run: r²SCAN+SOC) used 2.4 vCPU-minutes.", "A calculation may also rest on runs that weren't added for it."]}}